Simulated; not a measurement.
{"formula": "Sr3Sc2O5Cl2", "space_group": "I4/mmm", "property": "Bader charges", "method": {"name": "r²SCAN, with Bader's analysis of the density", "program": "our DFT code", "known_error": "In our tests on over 100 crystals, our DFT code's and VASP's mean charges of an element differed by 0.01 e in the median, and by about 0.3 e at most, in perchlorates, where our DFT code's match a calculation with all the electrons."}, "notes": ["A Bader charge is not an oxidation state: in a salt it's usually smaller, and in an alloy it also counts how the atoms share the space.", "Our own script averages the atoms' charges, and gives any maximum of the density on a bond between two like atoms of a non-metal or metalloid to those atoms.", "The remaining notes are on the crystal's structure and ground state.", "The gap in r²SCAN is typically 20 to 30% too narrow, by our tests."], "structure": {"cell": {"a": 4.109, "c": 23.638}, "sites": [["Sr", "2a", 0, 0, 0], ["Sr", "4e", 0, 0, 0.1585], ["Sc", "4e", 0, 0, 0.4167], ["O", "2b", 0, 0, 0.5], ["O", "8g", 0, 0.5, 0.0942], ["Cl", "4e", 0, 0, 0.2948]], "relaxed_in": "r²SCAN", "starting_structure": "a calculated one, made by putting other elements into a structure from the Materials Project or the Crystallography Open Database and relaxing it with the learned potential PET-OMat"}, "values": {"mean_charges_e": {"Sr": 1.61, "Sc": 2.03, "O": -1.45, "Cl": -0.83}, "mean_basin_volumes_Å3": {"Sr": 17.3, "Sc": 8.4, "O": 14.7, "Cl": 28.7}}, "ground_state": {"method": "r²SCAN", "program": "our DFT code", "energy_above_hull_meV_per_atom": 0, "magnetic_order": "none"}, "run_times": {"this_property": ["Our DFT code, r²SCAN single point with Bader charges (12 atoms, 243 k-points): 18 s on 4 vCPUs (Intel Xeon)."]}}